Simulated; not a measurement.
{"formula": "Y2CoIn8", "space_group": "P4/mmm", "property": "magnetocrystalline anisotropy and orbital moments", "method": {"name": "r²SCAN with spin–orbit coupling, in the projected form, by second variation, summed by tetrahedra", "program": "dft", "known_error": "On 20 ferromagnetic metals in our tests, given their measured structures and orders, it had the measured easy direction for 16 and the anisotropy constant within a factor of two for 10, but another order can reverse its sign. r²SCAN has no unique form for spins that can tilt. On 60 random magnets with small cells, in the DFT code but with smearing, older PAW data and coarser k-meshes, the spin–orbit part in its multicollinear form, which we trust less, differed from the projected form's by a median of 21%, and had the other sign for 6. In the projected form, second variation came within 10% of self-consistent runs for 56 of the 58 of those that had both."}, "notes": ["In the calculated order, spins are opposed in half of the Co–Co pairs at 4.57 Å and in all at 6.46 Å. The real crystal's pattern can be another.", "The anisotropy is for 0 K, and includes the dipolar energy. We haven't tested the orbital moments against measurements.", "An element's sites are numbered as they come in the structure."], "caution": "The crystal's structure or ground state is in some doubt; see the notes after the results.", "values": {"anisotropy_constant_MJ_per_m3": 0.18, "anisotropy_energy_meV_per_magnetic_atom": 0.28, "easy_axis": "a", "hard_axis": "b", "direction_is_clear_of_the_k_point_error": true, "orbital_moments_μB": {"spins along a": {"Co": 0.067, "In3": 0.001}, "spins along c": {"Co": 0.057, "In3": -0.002}}}, "structure": {"cell": {"a": 4.566, "c": 12.094}, "sites": [["Y", "2g", 0, 0, 0.3066], ["Co", "1a", 0, 0, 0], ["In", "2e", 0, 0.5, 0.5], ["In", "2h", 0.5, 0.5, 0.3063], ["In", "4i", 0, 0.5, 0.1184]], "relaxed_in": "r²SCAN", "starting_structure": "a calculated one from the Materials Project"}, "ground_state": {"method": "r²SCAN", "program": "dft", "energy_above_hull_meV_per_atom": 0, "magnetic_order": "antiferromagnetic", "kind_of_order_is_decided_in_this_method": false}, "notes_on_the_results": {"notes": ["Spin–orbit coupling is added to the collinear state by second variation. In r²SCAN the spin moments within atomic spheres are Co ±0.64 μB.", "The easiest direction is a. Spins along c cost 0.277 meV per magnetic atom more, and along b, the hardest, 0.311. The barrier between the first two is K = 0.176 MJ/m³, to within about 0.005 from the k-points and how they are summed. The order has less symmetry than the crystal, and this is for the domain whose spins are reversed by the shortest step along b and kept by that along a.", "In meV per magnetic atom, the energy along c less that along a is made of +0.274 from spin–orbit coupling in second variation with smearing, +0.003 from removing the smearing and +0.000 from the dipolar fields between the atoms (without a sample's shape). Half the change in each element's spin–orbit energy is Y +0.020, Co +0.078, In +0.171. That splits what two elements cause together equally between them, and would add up to the first part if second order were exact.", "Orbital moments are means over a site's atoms, projected on orthogonalised (Löwdin) atomic orbitals, in second variation, and positive where parallel to the atom's spin.", "The dipolar part is summed over the spin density of the run without spin–orbit coupling. It leaves out each atom's field on itself, taking an atom to be all the points that lie nearest to it.", "In its projected form, r²SCAN sees the spin density only along the direction that is being tested, so a tilt of the spins away from that direction has no exchange field.", "The moments in this calculation differ from the ground state's by up to 0.11 μB, so it may be in another electronic state, with another anisotropy.", "The finest k-mesh has 576 points. The directions' energies are summed on it by tetrahedra, which have no smearing but converge more slowly with the k-mesh. The density, the spin and orbital moments and the elements' shares have a Gaussian smearing of 0.1 eV. The PAW data and the cutoff, of 561 eV, are the defaults of the DFT code.", "The remaining notes are on the crystal's structure and ground state.", "The magnetic order is undecided, since the lowest states are too close to rank with confidence. Only some starts reach its moments, and DFT often gives such a metal moments that the real one lacks, so this one's may not be real."]}, "run_times": {"this_property": ["r²SCAN single point (22 atoms, 72 k-points, spin-polarised): 28 s on 8 vCPUs (Intel Xeon).", "NumPy and SciPy, dipolar sum over the spin density: 10 s on 8 vCPUs (Intel Xeon).", "r²SCAN single point with force-theorem magnetic anisotropy, continued from the converged state, 2 runs (22 atoms, 72 k-points, spin-polarised): 1.9 min and 4.7 min (576-point k-mesh for the non-self-consistent bands) on 8 vCPUs (Intel Xeon).", "Together these used 58 vCPU-minutes."]}}